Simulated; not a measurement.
{"series": "Cl atoms in place of O in amorphous In–Ga–Zn oxides in which Zn is 1/6 of the cations", "what_changes": "how much of the rest is Ga, in place of In, and the rate of cooling where the members' names differ in it", "about": "These values are gathered from the members' own records, and the series may have further members that aren't given here. A pair of members is compared in the methods that have both. The methods disagree on it if two put it in opposite orders, each by more than any stated margin, and it's otherwise too close to tell if one is within that margin. Signs are counted likewise. A percentage is null where the mean size is within the margin. Agreement between methods doesn't show that they're right.", "quantities": [{"quantity": "the mean over sites of the barrier of the lowest hop found at charge +1 (Cl moves to another place), in eV", "methods_and_checks": ["Plane-wave PAW DFT in our DFT code, in periodic amorphous cells of about 72 metal atoms that a learned potential quenched and r²SCAN relaxed. r²SCAN found the structures, and the hybrids are single points there. DD-PBE0 has 1/ε∞ of exact exchange, and HISS is a double range-separated hybrid. Each site is an O that was chosen at random, apart from its cell's others. \"HSE06, relaxed\" is no single point, but has each structure converged again in HSE06. At each charge DFT relaxed starting structures about the site. Where a first round of those gave a form of the wanted sort, with an even number of electrons, a learned potential proposed more. The lowest form of that sort was taken, which needn't be the lowest in the cell. Where hops were searched, it then settled, step by step, into any lower minimum that it reaches with its charge kept, either over less than 0.2 eV or, if that minimum is no hop away, by a way no higher than its lowest hop. The film wasn't annealed about it. At +1 it's the ion Cl⁻ at the chosen O's site, or within 2.5 Å of it. At −1, r²SCAN searched for a form that traps two further electrons on metals, of which one lies within 4.2 Å of that site or of the ion. Where there is none, or the level (+1/−1) lies over the conduction edge, it's a shallow donor as far as this search shows, and any such trap is at most metastable. Its starts had the ion at or beside its site, so that form and level are for an ion that has had no time to diffuse away. Parting into a neutral vacancy and a distant ion is often lower, and is estimated apart, where both were calculated. That adds the vacancy's formation energy to that of the added ion that is its cell's lowest in r²SCAN, with no interaction or barrier. Charge 0 wasn't searched, since all three traps of one electron that we tested gave it to the band in a larger cell. A hop moves the defect by over 1.5 Å, or changes which anions are bonded to each other. It keeps its charge all the way, and in r²SCAN has a barrier back of at least 0.15 eV. Ways on which the charge leaves for a band weren't aimed at, and don't count. A move of under 2.5 Å counts only if the ion both loses a metal and gains one. Changing places with an O was hardly searched. A hop may only cross the void that it's in, and leaving that can take several times as much, so the lowest doesn't show how mobile it is. Its hops were aimed at places between the film's atoms. Most leave its own site vacant, though an O may move in. Those by way of a second vacancy, which may be far lower, weren't searched. A hop's barrier is r²SCAN's highest saddle over the start, with no zero-point energy or correction for images. Where it has several, those within 0.1 eV of that one were tested too, and some lower ones, as where its prefactor is large. Its rate adds the waiting time over any of them that lengthens the wait by a quarter or more in some method. An untested one may still be the slowest. A rate is along that one way, and counts no time in any minimum but the start. A hop's end may fall further. A single hop may be undone, so these aren't the activation energies of diffusion. A hop is a site's lowest of its sort in r²SCAN, even where the defect would sooner ionise. A site has no value where none of that sort was converged, and may have none where its search suggests a lower one, so those that have one needn't be typical. Nor has it one in a method in which the hop is shallow, with a filled level at its start or a counted saddle over the conduction edge or within 0.3 eV of it. Of a site's hops that end with the same sort of bonds among anions, only the lowest counts, and none does where a lower way was left unjoined. Two sites that lead to one form and hop count once. The methods share their sites, so they can agree on a difference that is only the sites' scatter. At 14 sites of seven such defects in two compositions, r²SCAN's search was repeated with about twice the starts and paths. Two, of F and Cl in an O's place, found lower starts and hadn't ended. Of the others' 14 lowest barriers, eight stayed within 0.05 eV, and six fell, by 3 to 23%, so a lower hop is often missed. Converged again in cells four times as large, in r²SCAN at the lower cutoff, 13 barriers moved by 0.06 eV (root mean square; 4% of their mean), and one of them by about 20%. Another, which moves 26 atoms, didn't converge there. At the same structures, 94 r²SCAN barriers, none of them O₂'s, differed in VASP by 0.05 eV (root mean square; 4% of their mean), and the oxide ion's by 9%. Against the RPA at the same structures, 131 barriers of F, Cl, N₂ and the oxide ion differed by 8% in r²SCAN, 4% in HSE06, 5% in DD-PBE0 and 14% in HISS (root mean squares, over their mean of 1.3 eV). These defects' prefactors weren't tested, and nor was the harmonic approximation. We know of no measured barrier or rate that is surely this defect's, so these values are unchecked."], "members": [{"member": "In:Ga:Zn = 5:0:1, cooled at 30 K/ps", "note": "Over 6 of 7 sites, with a standard error of about 0.30.", "r²SCAN": 1.98, "HSE06": 1.97, "DD-PBE0": 1.98, "HISS": 1.99, "HSE06, relaxed": 1.98}, {"member": "In:Ga:Zn = 4:1:1, cooled at 10 K/ps", "note": "Over 4 of 7 sites, with a standard error of about 0.34. Those that have it needn't be typical.", "r²SCAN": 0.93, "HSE06": 0.93, "DD-PBE0": 0.93, "HISS": 0.98, "HSE06, relaxed": 0.93}, {"member": "In:Ga:Zn = 3:2:1, cooled at 10 K/ps", "note": "Over 7 of 8 sites, with a standard error of about 0.42.", "r²SCAN": 1.62, "HSE06": 1.66, "DD-PBE0": 1.67, "HISS": 1.82, "HSE06, relaxed": 1.65}, {"member": "In:Ga:Zn = 2:3:1, cooled at 10 K/ps", "note": "Over 5 of 8 sites, with a standard error of about 0.17. Those that have it needn't be typical.", "r²SCAN": 1.21, "HSE06": 1.26, "DD-PBE0": 1.29, "HISS": 1.39, "HSE06, relaxed": 1.26}, {"member": "In:Ga:Zn = 1:4:1, cooled at 10 K/ps", "note": "Over 8 of 8 sites, with a standard error of about 0.15.", "r²SCAN": 1.71, "HSE06": 1.74, "DD-PBE0": 1.76, "HISS": 1.84, "HSE06, relaxed": 1.74}, {"member": "In:Ga:Zn = 0:5:1, cooled at 10 K/ps", "note": "Over 8 of 8 sites, with a standard error of about 0.35.", "r²SCAN": 1.64, "HSE06": 1.64, "DD-PBE0": 1.65, "HISS": 1.65, "HSE06, relaxed": 1.64}], "agreement": {"margin": 0.6, "all methods": {"on_each_member's_sign": {"agree": 6, "disagree": 0}, "on_each_pair's_order": {"agree": 4, "disagree": 0, "too_close_to_tell": 11}}, "HSE06 against r²SCAN": {"on_each_member's_sign": {"agree": 6, "disagree": 0}, "on_each_pair's_order": {"agree": 5, "disagree": 0, "too_close_to_tell": 10}, "mean_difference": 0.0183, "mean_absolute_difference_as_percent_of_the_mean_size": 1.4, "mean_absolute_difference_in_changes_between_members_as_percent_of_their_mean_size": null}, "DD-PBE0 against r²SCAN": {"on_each_member's_sign": {"agree": 6, "disagree": 0}, "on_each_pair's_order": {"agree": 5, "disagree": 0, "too_close_to_tell": 10}, "mean_difference": 0.0317, "mean_absolute_difference_as_percent_of_the_mean_size": 2.1, "mean_absolute_difference_in_changes_between_members_as_percent_of_their_mean_size": null}, "HISS against r²SCAN": {"on_each_member's_sign": {"agree": 6, "disagree": 0}, "on_each_pair's_order": {"agree": 4, "disagree": 0, "too_close_to_tell": 11}, "mean_difference": 0.0967, "mean_absolute_difference_as_percent_of_the_mean_size": 6.4, "mean_absolute_difference_in_changes_between_members_as_percent_of_their_mean_size": null}, "HSE06, relaxed against r²SCAN": {"on_each_member's_sign": {"agree": 6, "disagree": 0}, "on_each_pair's_order": {"agree": 5, "disagree": 0, "too_close_to_tell": 10}, "mean_difference": 0.0183, "mean_absolute_difference_as_percent_of_the_mean_size": 1.2, "mean_absolute_difference_in_changes_between_members_as_percent_of_their_mean_size": null}}}, {"quantity": "the mean over sites of log10 of the rate per second of the lowest hop found at charge +1 (Cl moves to another place), at 400 °C", "methods_and_checks": ["Plane-wave PAW DFT in our DFT code, in periodic amorphous cells of about 72 metal atoms that a learned potential quenched and r²SCAN relaxed. r²SCAN found the structures, and the hybrids are single points there. DD-PBE0 has 1/ε∞ of exact exchange, and HISS is a double range-separated hybrid. Each site is an O that was chosen at random, apart from its cell's others. \"HSE06, relaxed\" is no single point, but has each structure converged again in HSE06. At each charge DFT relaxed starting structures about the site. Where a first round of those gave a form of the wanted sort, with an even number of electrons, a learned potential proposed more. The lowest form of that sort was taken, which needn't be the lowest in the cell. Where hops were searched, it then settled, step by step, into any lower minimum that it reaches with its charge kept, either over less than 0.2 eV or, if that minimum is no hop away, by a way no higher than its lowest hop. The film wasn't annealed about it. At +1 it's the ion Cl⁻ at the chosen O's site, or within 2.5 Å of it. At −1, r²SCAN searched for a form that traps two further electrons on metals, of which one lies within 4.2 Å of that site or of the ion. Where there is none, or the level (+1/−1) lies over the conduction edge, it's a shallow donor as far as this search shows, and any such trap is at most metastable. Its starts had the ion at or beside its site, so that form and level are for an ion that has had no time to diffuse away. Parting into a neutral vacancy and a distant ion is often lower, and is estimated apart, where both were calculated. That adds the vacancy's formation energy to that of the added ion that is its cell's lowest in r²SCAN, with no interaction or barrier. Charge 0 wasn't searched, since all three traps of one electron that we tested gave it to the band in a larger cell. A hop moves the defect by over 1.5 Å, or changes which anions are bonded to each other. It keeps its charge all the way, and in r²SCAN has a barrier back of at least 0.15 eV. Ways on which the charge leaves for a band weren't aimed at, and don't count. A move of under 2.5 Å counts only if the ion both loses a metal and gains one. Changing places with an O was hardly searched. A hop may only cross the void that it's in, and leaving that can take several times as much, so the lowest doesn't show how mobile it is. Its hops were aimed at places between the film's atoms. Most leave its own site vacant, though an O may move in. Those by way of a second vacancy, which may be far lower, weren't searched. A hop's barrier is r²SCAN's highest saddle over the start, with no zero-point energy or correction for images. Where it has several, those within 0.1 eV of that one were tested too, and some lower ones, as where its prefactor is large. Its rate adds the waiting time over any of them that lengthens the wait by a quarter or more in some method. An untested one may still be the slowest. A rate is along that one way, and counts no time in any minimum but the start. A hop's end may fall further. A single hop may be undone, so these aren't the activation energies of diffusion. A hop is a site's lowest of its sort in r²SCAN, even where the defect would sooner ionise. A site has no value where none of that sort was converged, and may have none where its search suggests a lower one, so those that have one needn't be typical. Nor has it one in a method in which the hop is shallow, with a filled level at its start or a counted saddle over the conduction edge or within 0.3 eV of it. Of a site's hops that end with the same sort of bonds among anions, only the lowest counts, and none does where a lower way was left unjoined. Rates are from harmonic transition-state theory with quantum modes and no thermal expansion, times Skodje and Truhlar's tunnelling factor for a parabolic barrier. A prefactor is one saddle's rate divided by exp(−barrier/kT), so it includes the zero-point energy, which the barrier leaves out. Every method's rate has r²SCAN's prefactor, in which any other mode within 15 cm⁻¹ of zero counts as 15. Two sites that lead to one form and hop count once. The methods share their sites, so they can agree on a difference that is only the sites' scatter. At 14 sites of seven such defects in two compositions, r²SCAN's search was repeated with about twice the starts and paths. Two, of F and Cl in an O's place, found lower starts and hadn't ended. Of the others' 14 lowest barriers, eight stayed within 0.05 eV, and six fell, by 3 to 23%, so a lower hop is often missed. Converged again in cells four times as large, in r²SCAN at the lower cutoff, 13 barriers moved by 0.06 eV (root mean square; 4% of their mean), and one of them by about 20%. Another, which moves 26 atoms, didn't converge there. At the same structures, 94 r²SCAN barriers, none of them O₂'s, differed in VASP by 0.05 eV (root mean square; 4% of their mean), and the oxide ion's by 9%. Against the RPA at the same structures, 131 barriers of F, Cl, N₂ and the oxide ion differed by 8% in r²SCAN, 4% in HSE06, 5% in DD-PBE0 and 14% in HISS (root mean squares, over their mean of 1.3 eV). These defects' prefactors weren't tested, and nor was the harmonic approximation. We know of no measured barrier or rate that is surely this defect's, so these values are unchecked."], "members": [{"member": "In:Ga:Zn = 5:0:1, cooled at 30 K/ps", "note": "Over 6 of 7 sites, with a standard error of about 2.00.", "r²SCAN": -1.9, "HSE06": -1.8, "DD-PBE0": -1.9, "HISS": -1.9, "HSE06, relaxed": -1.9}, {"member": "In:Ga:Zn = 4:1:1, cooled at 10 K/ps", "note": "Over 4 of 7 sites, with a standard error of about 2.22. Those that have it needn't be typical.", "r²SCAN": 6.1, "HSE06": 6.1, "DD-PBE0": 6.1, "HISS": 5.7, "HSE06, relaxed": 6.1}, {"member": "In:Ga:Zn = 3:2:1, cooled at 10 K/ps", "note": "Over 7 of 8 sites, with a standard error of about 2.94.", "r²SCAN": 1.0, "HSE06": 0.8, "DD-PBE0": 0.6, "HISS": -0.5, "HSE06, relaxed": 0.8}, {"member": "In:Ga:Zn = 2:3:1, cooled at 10 K/ps", "note": "Over 5 of 8 sites, with a standard error of about 1.44. Those that have it needn't be typical.", "r²SCAN": 4.3, "HSE06": 3.9, "DD-PBE0": 3.7, "HISS": 2.9, "HSE06, relaxed": 3.9}, {"member": "In:Ga:Zn = 1:4:1, cooled at 10 K/ps", "note": "Over 8 of 8 sites, with a standard error of about 1.14.", "r²SCAN": 0.4, "HSE06": 0.1, "DD-PBE0": 0.0, "HISS": -0.6, "HSE06, relaxed": 0.2}, {"member": "In:Ga:Zn = 0:5:1, cooled at 10 K/ps", "note": "Over 8 of 8 sites, with a standard error of about 2.69.", "r²SCAN": 0.7, "HSE06": 0.6, "DD-PBE0": 0.6, "HISS": 0.5, "HSE06, relaxed": 0.6}], "agreement": {"margin": 4.16, "all methods": {"on_each_member's_sign": {"agree": 1, "disagree": 0, "too_close_to_tell": 5}, "on_each_pair's_order": {"agree": 5, "disagree": 0, "too_close_to_tell": 10}}, "HSE06 against r²SCAN": {"on_each_member's_sign": {"agree": 1, "disagree": 0, "too_close_to_tell": 5}, "on_each_pair's_order": {"agree": 5, "disagree": 0, "too_close_to_tell": 10}, "mean_difference": -0.15, "mean_absolute_difference_as_percent_of_the_mean_size": null, "mean_absolute_difference_in_changes_between_members_as_percent_of_their_mean_size": null}, "DD-PBE0 against r²SCAN": {"on_each_member's_sign": {"agree": 1, "disagree": 0, "too_close_to_tell": 5}, "on_each_pair's_order": {"agree": 5, "disagree": 0, "too_close_to_tell": 10}, "mean_difference": -0.25, "mean_absolute_difference_as_percent_of_the_mean_size": null, "mean_absolute_difference_in_changes_between_members_as_percent_of_their_mean_size": null}, "HISS against r²SCAN": {"on_each_member's_sign": {"agree": 1, "disagree": 0, "too_close_to_tell": 5}, "on_each_pair's_order": {"agree": 5, "disagree": 0, "too_close_to_tell": 10}, "mean_difference": -0.75, "mean_absolute_difference_as_percent_of_the_mean_size": null, "mean_absolute_difference_in_changes_between_members_as_percent_of_their_mean_size": null}, "HSE06, relaxed against r²SCAN": {"on_each_member's_sign": {"agree": 1, "disagree": 0, "too_close_to_tell": 5}, "on_each_pair's_order": {"agree": 5, "disagree": 0, "too_close_to_tell": 10}, "mean_difference": -0.15, "mean_absolute_difference_as_percent_of_the_mean_size": null, "mean_absolute_difference_in_changes_between_members_as_percent_of_their_mean_size": null}}}, {"quantity": "the mean over sites of the level (+1/−1) from the conduction edge, in eV", "methods_and_checks": ["Plane-wave PAW DFT in our DFT code, in periodic amorphous cells of about 72 metal atoms that a learned potential quenched and r²SCAN relaxed. r²SCAN found the structures, and the hybrids are single points there. DD-PBE0 has 1/ε∞ of exact exchange, and HISS is a double range-separated hybrid. Each site is an O that was chosen at random, apart from its cell's others. \"HSE06, relaxed\" is no single point, but has each structure converged again in HSE06. At each charge DFT relaxed starting structures about the site. Where a first round of those gave a form of the wanted sort, with an even number of electrons, a learned potential proposed more. The lowest form of that sort was taken, which needn't be the lowest in the cell. Where hops were searched, it then settled, step by step, into any lower minimum that it reaches with its charge kept, either over less than 0.2 eV or, if that minimum is no hop away, by a way no higher than its lowest hop. The film wasn't annealed about it. At +1 it's the ion Cl⁻ at the chosen O's site, or within 2.5 Å of it. At −1, r²SCAN searched for a form that traps two further electrons on metals, of which one lies within 4.2 Å of that site or of the ion. Where there is none, or the level (+1/−1) lies over the conduction edge, it's a shallow donor as far as this search shows, and any such trap is at most metastable. Its starts had the ion at or beside its site, so that form and level are for an ion that has had no time to diffuse away. Parting into a neutral vacancy and a distant ion is often lower, and is estimated apart, where both were calculated. That adds the vacancy's formation energy to that of the added ion that is its cell's lowest in r²SCAN, with no interaction or barrier. Charge 0 wasn't searched, since all three traps of one electron that we tested gave it to the band in a larger cell. A formation energy has the Fermi level at the same method's conduction edge, counts Cl from ½Cl₂ and O from ½O₂ at rest, and has Kumagai and Oba's correction for a charge's images. A level (q/q′) is the Fermi level at which those charges' lowest forms tie. Unless they say otherwise, levels are counted from the same method's conduction edge in the perfect cell, with its atoms at rest, so a positive one is in the band. The valence edge is that cell's highest filled level, and a level under it means that the holes would rather be in the band. Two charges' forms may lie at different places, and what is calculated from both then includes the energy of that move. A site that has no such form, as one that traps nothing, has no value. Two sites that lead to one form count once. The methods share their sites, so they can agree on a difference that is only the sites' scatter. At 30 sites of ten such defects in three compositions, r²SCAN's search was repeated with up to twice the starts and other random shakes. Of their 55 forms, 51 kept their energy within 0.05 eV. The other four differed by 0.3 to 0.5 eV (20 to 35% of r²SCAN's mean gap), two each way, so a search can miss a lower form. The two that fell were among the five traps beside F or Cl, so the level (+1/−1) may well be too high, there by 0.15 eV. In cells four times as large, relaxed again in r²SCAN at the lower cutoff and with no new search, 55 formation energies moved by 0.13 eV, and 39 levels by 0.12 (root mean squares; both about 9% of that gap). Those of charged added O, of two holes and of two trapped electrons moved by up to 0.5. At the same structures, 16 r²SCAN levels differed in VASP by 0.04 eV, and 47 formation energies by 0.08 (root mean squares; 3 and 6% of that gap). At 15 sites this defect's formation energy at +1 was higher there, by 0.13 eV (9%) on average, for a reason that we haven't traced. From each method's conduction edge, 27 two-electron levels of added O, and of N, F or Cl in an O's place, lay on average 0.60 eV higher in r²SCAN than in the RPA with G₀W₀'s edge, and 0.42 higher in HSE06 (20 and 14% of G₀W₀'s gap). DD-PBE0's and HISS's differed from the RPA's by 2 and 4% of it (root mean squares). No energy or level of this defect in an amorphous film was compared with a measurement, so those and their trends with composition are unchecked. In crystals, the enthalpies of making ZnCl₂, GaCl₃ and InCl₃ from their metals' oxides and Cl₂, with O₂ given off, were compared with measured ones, at 298 K and with r²SCAN's harmonic modes. HSE06's were 0.06 eV off for each Cl (a root mean square; 25% of these small enthalpies), within our bar of 0.2 eV, r²SCAN's 28%, DD-PBE0's 24% and HISS's 9%. HSE06's changes between metals were off by 12% of the measured changes, within our bar of 50%. None has dispersion, which would lower these open crystals, so errors may cancel there. HSE06's gap of amorphous InGaZnO₄ is 21% under measured ones, and DD-PBE0's and HISS's are 8 to 9% over."], "members": [{"member": "In:Ga:Zn = 5:0:1, cooled at 30 K/ps", "note": "Over 4 of 7 sites, with a standard error of about 0.21. It leaves out the 2 at which r²SCAN found no trap. At 4 of the 4 the trap is shallow in r²SCAN, and a larger cell may not hold it. Hops were searched at 7 sites, which lets a form settle lower.", "r²SCAN": 1.76, "HSE06": 1.57, "DD-PBE0": 1.3, "HISS": 1.27, "HSE06, relaxed": 1.52}, {"member": "In:Ga:Zn = 3:2:1, cooled at 10 K/ps", "note": "Over 8 of 8 sites, with a standard error of about 0.10. At 5 of the 8 the trap is shallow in r²SCAN, and a larger cell may not hold it. Hops were searched at 8 sites, which lets a form settle lower.", "r²SCAN": 1.16, "HSE06": 1.0, "DD-PBE0": 0.65, "HISS": 0.75, "HSE06, relaxed": 0.95}, {"member": "In:Ga:Zn = 2:3:1, cooled at 10 K/ps", "note": "Over 7 of 8 sites, with a standard error of about 0.16. At 4 of the 7 the trap is shallow in r²SCAN, and a larger cell may not hold it. Hops were searched at 8 sites, which lets a form settle lower.", "r²SCAN": 0.71, "HSE06": 0.53, "DD-PBE0": 0.13, "HISS": 0.28, "HSE06, relaxed": 0.49}, {"member": "In:Ga:Zn = 1:4:1, cooled at 10 K/ps", "note": "Over 8 of 8 sites, with a standard error of about 0.09. At 3 of the 8 the trap is shallow in r²SCAN, and a larger cell may not hold it. Hops were searched at 8 sites, which lets a form settle lower.", "r²SCAN": 0.7, "HSE06": 0.51, "DD-PBE0": 0.07, "HISS": 0.26, "HSE06, relaxed": 0.47}, {"member": "In:Ga:Zn = 0:5:1, cooled at 10 K/ps", "note": "Over 8 of 8 sites, with a standard error of about 0.13. Hops were searched at 8 sites, which lets a form settle lower.", "r²SCAN": 0.22, "HSE06": -0.01, "DD-PBE0": -0.52, "HISS": -0.31, "HSE06, relaxed": -0.04}], "agreement": {"margin": 0.3, "all methods": {"on_each_member's_sign": {"agree": 2, "disagree": 0, "too_close_to_tell": 3}, "on_each_pair's_order": {"agree": 9, "disagree": 0, "too_close_to_tell": 1}}, "HSE06 against r²SCAN": {"on_each_member's_sign": {"agree": 4, "disagree": 0, "too_close_to_tell": 1}, "on_each_pair's_order": {"agree": 9, "disagree": 0, "too_close_to_tell": 1}, "mean_difference": -0.19, "mean_absolute_difference_as_percent_of_the_mean_size": 20.9, "mean_absolute_difference_in_changes_between_members_as_percent_of_their_mean_size": 4.2}, "DD-PBE0 against r²SCAN": {"on_each_member's_sign": {"agree": 2, "disagree": 0, "too_close_to_tell": 3}, "on_each_pair's_order": {"agree": 9, "disagree": 0, "too_close_to_tell": 1}, "mean_difference": -0.584, "mean_absolute_difference_as_percent_of_the_mean_size": 64.2, "mean_absolute_difference_in_changes_between_members_as_percent_of_their_mean_size": 19.2}, "HISS against r²SCAN": {"on_each_member's_sign": {"agree": 2, "disagree": 0, "too_close_to_tell": 3}, "on_each_pair's_order": {"agree": 9, "disagree": 0, "too_close_to_tell": 1}, "mean_difference": -0.46, "mean_absolute_difference_as_percent_of_the_mean_size": 50.5, "mean_absolute_difference_in_changes_between_members_as_percent_of_their_mean_size": 8.5}, "HSE06, relaxed against r²SCAN": {"on_each_member's_sign": {"agree": 4, "disagree": 0, "too_close_to_tell": 1}, "on_each_pair's_order": {"agree": 9, "disagree": 0, "too_close_to_tell": 1}, "mean_difference": -0.232, "mean_absolute_difference_as_percent_of_the_mean_size": 25.5, "mean_absolute_difference_in_changes_between_members_as_percent_of_their_mean_size": 3.4}}}, {"quantity": "the mean over sites of the formation energy at charge +1, in eV", "methods_and_checks": ["Plane-wave PAW DFT in our DFT code, in periodic amorphous cells of about 72 metal atoms that a learned potential quenched and r²SCAN relaxed. r²SCAN found the structures, and the hybrids are single points there. DD-PBE0 has 1/ε∞ of exact exchange, and HISS is a double range-separated hybrid. Each site is an O that was chosen at random, apart from its cell's others. \"HSE06, relaxed\" is no single point, but has each structure converged again in HSE06. At each charge DFT relaxed starting structures about the site. Where a first round of those gave a form of the wanted sort, with an even number of electrons, a learned potential proposed more. The lowest form of that sort was taken, which needn't be the lowest in the cell. Where hops were searched, it then settled, step by step, into any lower minimum that it reaches with its charge kept, either over less than 0.2 eV or, if that minimum is no hop away, by a way no higher than its lowest hop. The film wasn't annealed about it. At +1 it's the ion Cl⁻ at the chosen O's site, or within 2.5 Å of it. At −1, r²SCAN searched for a form that traps two further electrons on metals, of which one lies within 4.2 Å of that site or of the ion. Where there is none, or the level (+1/−1) lies over the conduction edge, it's a shallow donor as far as this search shows, and any such trap is at most metastable. Its starts had the ion at or beside its site, so that form and level are for an ion that has had no time to diffuse away. Parting into a neutral vacancy and a distant ion is often lower, and is estimated apart, where both were calculated. That adds the vacancy's formation energy to that of the added ion that is its cell's lowest in r²SCAN, with no interaction or barrier. Charge 0 wasn't searched, since all three traps of one electron that we tested gave it to the band in a larger cell. A formation energy has the Fermi level at the same method's conduction edge, counts Cl from ½Cl₂ and O from ½O₂ at rest, and has Kumagai and Oba's correction for a charge's images. A level (q/q′) is the Fermi level at which those charges' lowest forms tie. Unless they say otherwise, levels are counted from the same method's conduction edge in the perfect cell, with its atoms at rest, so a positive one is in the band. The valence edge is that cell's highest filled level, and a level under it means that the holes would rather be in the band. Two charges' forms may lie at different places, and what is calculated from both then includes the energy of that move. A site that has no such form, as one that traps nothing, has no value. Two sites that lead to one form count once. The methods share their sites, so they can agree on a difference that is only the sites' scatter. At 30 sites of ten such defects in three compositions, r²SCAN's search was repeated with up to twice the starts and other random shakes. Of their 55 forms, 51 kept their energy within 0.05 eV. The other four differed by 0.3 to 0.5 eV (20 to 35% of r²SCAN's mean gap), two each way, so a search can miss a lower form. The two that fell were among the five traps beside F or Cl, so the level (+1/−1) may well be too high, there by 0.15 eV. In cells four times as large, relaxed again in r²SCAN at the lower cutoff and with no new search, 55 formation energies moved by 0.13 eV, and 39 levels by 0.12 (root mean squares; both about 9% of that gap). Those of charged added O, of two holes and of two trapped electrons moved by up to 0.5. At the same structures, 16 r²SCAN levels differed in VASP by 0.04 eV, and 47 formation energies by 0.08 (root mean squares; 3 and 6% of that gap). At 15 sites this defect's formation energy at +1 was higher there, by 0.13 eV (9%) on average, for a reason that we haven't traced. From each method's conduction edge, 27 two-electron levels of added O, and of N, F or Cl in an O's place, lay on average 0.60 eV higher in r²SCAN than in the RPA with G₀W₀'s edge, and 0.42 higher in HSE06 (20 and 14% of G₀W₀'s gap). DD-PBE0's and HISS's differed from the RPA's by 2 and 4% of it (root mean squares). No energy or level of this defect in an amorphous film was compared with a measurement, so those and their trends with composition are unchecked. In crystals, the enthalpies of making ZnCl₂, GaCl₃ and InCl₃ from their metals' oxides and Cl₂, with O₂ given off, were compared with measured ones, at 298 K and with r²SCAN's harmonic modes. HSE06's were 0.06 eV off for each Cl (a root mean square; 25% of these small enthalpies), within our bar of 0.2 eV, r²SCAN's 28%, DD-PBE0's 24% and HISS's 9%. HSE06's changes between metals were off by 12% of the measured changes, within our bar of 50%. None has dispersion, which would lower these open crystals, so errors may cancel there. HSE06's gap of amorphous InGaZnO₄ is 21% under measured ones, and DD-PBE0's and HISS's are 8 to 9% over."], "members": [{"member": "In:Ga:Zn = 5:0:1, cooled at 30 K/ps", "note": "Over 6 of 7 sites, with a standard error of about 0.14. At 2 of the 7 sites r²SCAN found no trap for further electrons at the defect. Hops were searched at 7 sites, which lets a form settle lower.", "r²SCAN": 0.53, "HSE06": 0.71, "DD-PBE0": 0.99, "HISS": 1.08, "HSE06, relaxed": 0.76}, {"member": "In:Ga:Zn = 4:1:1, cooled at 10 K/ps", "note": "Over 7 of 7 sites, with a standard error of about 0.18. At 4 of the 7 sites r²SCAN found no trap for further electrons at the defect. Hops were searched at 7 sites, which lets a form settle lower.", "r²SCAN": 1.38, "HSE06": 1.61, "DD-PBE0": 1.93, "HISS": 1.99, "HSE06, relaxed": 1.66}, {"member": "In:Ga:Zn = 3:2:1, cooled at 10 K/ps", "note": "Over 8 of 8 sites, with a standard error of about 0.19. Hops were searched at 8 sites, which lets a form settle lower.", "r²SCAN": 1.43, "HSE06": 1.65, "DD-PBE0": 1.99, "HISS": 1.99, "HSE06, relaxed": 1.7}, {"member": "In:Ga:Zn = 2:3:1, cooled at 10 K/ps", "note": "Over 7 of 8 sites, with a standard error of about 0.14. Hops were searched at 8 sites, which lets a form settle lower.", "r²SCAN": 1.86, "HSE06": 2.13, "DD-PBE0": 2.52, "HISS": 2.52, "HSE06, relaxed": 2.18}, {"member": "In:Ga:Zn = 1:4:1, cooled at 10 K/ps", "note": "Over 8 of 8 sites, with a standard error of about 0.16. Hops were searched at 8 sites, which lets a form settle lower.", "r²SCAN": 1.93, "HSE06": 2.29, "DD-PBE0": 2.75, "HISS": 2.79, "HSE06, relaxed": 2.31}, {"member": "In:Ga:Zn = 0:5:1, cooled at 10 K/ps", "note": "Over 8 of 8 sites, with a standard error of about 0.21. Hops were searched at 8 sites, which lets a form settle lower.", "r²SCAN": 2.84, "HSE06": 3.21, "DD-PBE0": 3.73, "HISS": 3.7, "HSE06, relaxed": 3.23}], "agreement": {"margin": 0.3, "all methods": {"on_each_member's_sign": {"agree": 6, "disagree": 0}, "on_each_pair's_order": {"agree": 13, "disagree": 0, "too_close_to_tell": 2}}, "HSE06 against r²SCAN": {"on_each_member's_sign": {"agree": 6, "disagree": 0}, "on_each_pair's_order": {"agree": 13, "disagree": 0, "too_close_to_tell": 2}, "mean_difference": 0.272, "mean_absolute_difference_as_percent_of_the_mean_size": 16.3, "mean_absolute_difference_in_changes_between_members_as_percent_of_their_mean_size": 10.3}, "DD-PBE0 against r²SCAN": {"on_each_member's_sign": {"agree": 6, "disagree": 0}, "on_each_pair's_order": {"agree": 13, "disagree": 0, "too_close_to_tell": 2}, "mean_difference": 0.657, "mean_absolute_difference_as_percent_of_the_mean_size": 39.5, "mean_absolute_difference_in_changes_between_members_as_percent_of_their_mean_size": 22.5}, "HISS against r²SCAN": {"on_each_member's_sign": {"agree": 6, "disagree": 0}, "on_each_pair's_order": {"agree": 13, "disagree": 0, "too_close_to_tell": 2}, "mean_difference": 0.683, "mean_absolute_difference_as_percent_of_the_mean_size": 41.1, "mean_absolute_difference_in_changes_between_members_as_percent_of_their_mean_size": 18.3}, "HSE06, relaxed against r²SCAN": {"on_each_member's_sign": {"agree": 6, "disagree": 0}, "on_each_pair's_order": {"agree": 13, "disagree": 0, "too_close_to_tell": 2}, "mean_difference": 0.312, "mean_absolute_difference_as_percent_of_the_mean_size": 18.8, "mean_absolute_difference_in_changes_between_members_as_percent_of_their_mean_size": 8.6}}}, {"quantity": "the mean over sites of the formation energy at charge −1, in eV", "methods_and_checks": ["Plane-wave PAW DFT in our DFT code, in periodic amorphous cells of about 72 metal atoms that a learned potential quenched and r²SCAN relaxed. r²SCAN found the structures, and the hybrids are single points there. DD-PBE0 has 1/ε∞ of exact exchange, and HISS is a double range-separated hybrid. Each site is an O that was chosen at random, apart from its cell's others. \"HSE06, relaxed\" is no single point, but has each structure converged again in HSE06. At each charge DFT relaxed starting structures about the site. Where a first round of those gave a form of the wanted sort, with an even number of electrons, a learned potential proposed more. The lowest form of that sort was taken, which needn't be the lowest in the cell. Where hops were searched, it then settled, step by step, into any lower minimum that it reaches with its charge kept, either over less than 0.2 eV or, if that minimum is no hop away, by a way no higher than its lowest hop. The film wasn't annealed about it. At +1 it's the ion Cl⁻ at the chosen O's site, or within 2.5 Å of it. At −1, r²SCAN searched for a form that traps two further electrons on metals, of which one lies within 4.2 Å of that site or of the ion. Where there is none, or the level (+1/−1) lies over the conduction edge, it's a shallow donor as far as this search shows, and any such trap is at most metastable. Its starts had the ion at or beside its site, so that form and level are for an ion that has had no time to diffuse away. Parting into a neutral vacancy and a distant ion is often lower, and is estimated apart, where both were calculated. That adds the vacancy's formation energy to that of the added ion that is its cell's lowest in r²SCAN, with no interaction or barrier. Charge 0 wasn't searched, since all three traps of one electron that we tested gave it to the band in a larger cell. A formation energy has the Fermi level at the same method's conduction edge, counts Cl from ½Cl₂ and O from ½O₂ at rest, and has Kumagai and Oba's correction for a charge's images. A level (q/q′) is the Fermi level at which those charges' lowest forms tie. Unless they say otherwise, levels are counted from the same method's conduction edge in the perfect cell, with its atoms at rest, so a positive one is in the band. The valence edge is that cell's highest filled level, and a level under it means that the holes would rather be in the band. Two charges' forms may lie at different places, and what is calculated from both then includes the energy of that move. A site that has no such form, as one that traps nothing, has no value. Two sites that lead to one form count once. The methods share their sites, so they can agree on a difference that is only the sites' scatter. At 30 sites of ten such defects in three compositions, r²SCAN's search was repeated with up to twice the starts and other random shakes. Of their 55 forms, 51 kept their energy within 0.05 eV. The other four differed by 0.3 to 0.5 eV (20 to 35% of r²SCAN's mean gap), two each way, so a search can miss a lower form. The two that fell were among the five traps beside F or Cl, so the level (+1/−1) may well be too high, there by 0.15 eV. In cells four times as large, relaxed again in r²SCAN at the lower cutoff and with no new search, 55 formation energies moved by 0.13 eV, and 39 levels by 0.12 (root mean squares; both about 9% of that gap). Those of charged added O, of two holes and of two trapped electrons moved by up to 0.5. At the same structures, 16 r²SCAN levels differed in VASP by 0.04 eV, and 47 formation energies by 0.08 (root mean squares; 3 and 6% of that gap). At 15 sites this defect's formation energy at +1 was higher there, by 0.13 eV (9%) on average, for a reason that we haven't traced. From each method's conduction edge, 27 two-electron levels of added O, and of N, F or Cl in an O's place, lay on average 0.60 eV higher in r²SCAN than in the RPA with G₀W₀'s edge, and 0.42 higher in HSE06 (20 and 14% of G₀W₀'s gap). DD-PBE0's and HISS's differed from the RPA's by 2 and 4% of it (root mean squares). No energy or level of this defect in an amorphous film was compared with a measurement, so those and their trends with composition are unchecked. In crystals, the enthalpies of making ZnCl₂, GaCl₃ and InCl₃ from their metals' oxides and Cl₂, with O₂ given off, were compared with measured ones, at 298 K and with r²SCAN's harmonic modes. HSE06's were 0.06 eV off for each Cl (a root mean square; 25% of these small enthalpies), within our bar of 0.2 eV, r²SCAN's 28%, DD-PBE0's 24% and HISS's 9%. HSE06's changes between metals were off by 12% of the measured changes, within our bar of 50%. None has dispersion, which would lower these open crystals, so errors may cancel there. HSE06's gap of amorphous InGaZnO₄ is 21% under measured ones, and DD-PBE0's and HISS's are 8 to 9% over."], "members": [{"member": "In:Ga:Zn = 5:0:1, cooled at 30 K/ps", "note": "Over 5 of 7 sites, with a standard error of about 0.25. Those that have it needn't be typical. At 2 of the 7 sites r²SCAN found no trap for further electrons at the defect. At 5 of the 5 the trap is shallow in r²SCAN, and a larger cell may not hold it. Hops were searched at 7 sites, which lets a form settle lower.", "r²SCAN": 4.03, "HSE06": 3.83, "DD-PBE0": 3.56, "HISS": 3.62, "HSE06, relaxed": 3.78}, {"member": "In:Ga:Zn = 3:2:1, cooled at 10 K/ps", "note": "Over 8 of 8 sites, with a standard error of about 0.27. At 5 of the 8 the trap is shallow in r²SCAN, and a larger cell may not hold it. Hops were searched at 8 sites, which lets a form settle lower.", "r²SCAN": 3.74, "HSE06": 3.65, "DD-PBE0": 3.28, "HISS": 3.49, "HSE06, relaxed": 3.6}, {"member": "In:Ga:Zn = 2:3:1, cooled at 10 K/ps", "note": "Over 8 of 8 sites, with a standard error of about 0.21. At 4 of the 8 the trap is shallow in r²SCAN, and a larger cell may not hold it. Hops were searched at 8 sites, which lets a form settle lower.", "r²SCAN": 3.26, "HSE06": 3.21, "DD-PBE0": 2.8, "HISS": 3.13, "HSE06, relaxed": 3.17}, {"member": "In:Ga:Zn = 1:4:1, cooled at 10 K/ps", "note": "Over 8 of 8 sites, with a standard error of about 0.07. At 3 of the 8 the trap is shallow in r²SCAN, and a larger cell may not hold it. Hops were searched at 8 sites, which lets a form settle lower.", "r²SCAN": 3.32, "HSE06": 3.31, "DD-PBE0": 2.89, "HISS": 3.31, "HSE06, relaxed": 3.26}, {"member": "In:Ga:Zn = 0:5:1, cooled at 10 K/ps", "note": "Over 8 of 8 sites, with a standard error of about 0.28. Hops were searched at 8 sites, which lets a form settle lower.", "r²SCAN": 3.28, "HSE06": 3.19, "DD-PBE0": 2.7, "HISS": 3.08, "HSE06, relaxed": 3.16}], "agreement": {"margin": 0.4, "all methods": {"on_each_member's_sign": {"agree": 5, "disagree": 0}, "on_each_pair's_order": {"agree": 3, "disagree": 0, "too_close_to_tell": 7}}, "HSE06 against r²SCAN": {"on_each_member's_sign": {"agree": 5, "disagree": 0}, "on_each_pair's_order": {"agree": 5, "disagree": 0, "too_close_to_tell": 5}, "mean_difference": -0.088, "mean_absolute_difference_as_percent_of_the_mean_size": 2.5, "mean_absolute_difference_in_changes_between_members_as_percent_of_their_mean_size": 21.0}, "DD-PBE0 against r²SCAN": {"on_each_member's_sign": {"agree": 5, "disagree": 0}, "on_each_pair's_order": {"agree": 5, "disagree": 0, "too_close_to_tell": 5}, "mean_difference": -0.48, "mean_absolute_difference_as_percent_of_the_mean_size": 13.6, "mean_absolute_difference_in_changes_between_members_as_percent_of_their_mean_size": 15.5}, "HISS against r²SCAN": {"on_each_member's_sign": {"agree": 5, "disagree": 0}, "on_each_pair's_order": {"agree": 3, "disagree": 0, "too_close_to_tell": 7}, "mean_difference": -0.2, "mean_absolute_difference_as_percent_of_the_mean_size": 5.7, "mean_absolute_difference_in_changes_between_members_as_percent_of_their_mean_size": 46.0}, "HSE06, relaxed against r²SCAN": {"on_each_member's_sign": {"agree": 5, "disagree": 0}, "on_each_pair's_order": {"agree": 5, "disagree": 0, "too_close_to_tell": 5}, "mean_difference": -0.132, "mean_absolute_difference_as_percent_of_the_mean_size": 3.7, "mean_absolute_difference_in_changes_between_members_as_percent_of_their_mean_size": 21.5}}}, {"quantity": "the mean over sites of the energy of filling the same site's vacancy from ½Cl₂, from charge +2 to +1, with electrons at the conduction edge, in eV", "methods_and_checks": ["Plane-wave PAW DFT in our DFT code, in periodic amorphous cells of about 72 metal atoms that a learned potential quenched and r²SCAN relaxed. r²SCAN found the structures, and the hybrids are single points there. DD-PBE0 has 1/ε∞ of exact exchange, and HISS is a double range-separated hybrid. Each site is an O that was chosen at random, apart from its cell's others. \"HSE06, relaxed\" is no single point, but has each structure converged again in HSE06. At each charge DFT relaxed starting structures about the site. Where a first round of those gave a form of the wanted sort, with an even number of electrons, a learned potential proposed more. The lowest form of that sort was taken, which needn't be the lowest in the cell. Where hops were searched, it then settled, step by step, into any lower minimum that it reaches with its charge kept, either over less than 0.2 eV or, if that minimum is no hop away, by a way no higher than its lowest hop. The film wasn't annealed about it. At +1 it's the ion Cl⁻ at the chosen O's site, or within 2.5 Å of it. At −1, r²SCAN searched for a form that traps two further electrons on metals, of which one lies within 4.2 Å of that site or of the ion. Where there is none, or the level (+1/−1) lies over the conduction edge, it's a shallow donor as far as this search shows, and any such trap is at most metastable. Its starts had the ion at or beside its site, so that form and level are for an ion that has had no time to diffuse away. Parting into a neutral vacancy and a distant ion is often lower, and is estimated apart, where both were calculated. That adds the vacancy's formation energy to that of the added ion that is its cell's lowest in r²SCAN, with no interaction or barrier. Charge 0 wasn't searched, since all three traps of one electron that we tested gave it to the band in a larger cell. A formation energy has the Fermi level at the same method's conduction edge, counts Cl from ½Cl₂ and O from ½O₂ at rest, and has Kumagai and Oba's correction for a charge's images. A level (q/q′) is the Fermi level at which those charges' lowest forms tie. Unless they say otherwise, levels are counted from the same method's conduction edge in the perfect cell, with its atoms at rest, so a positive one is in the band. The valence edge is that cell's highest filled level, and a level under it means that the holes would rather be in the band. Two charges' forms may lie at different places, and what is calculated from both then includes the energy of that move. A site that has no such form, as one that traps nothing, has no value. Two sites that lead to one form count once. The methods share their sites, so they can agree on a difference that is only the sites' scatter. At 30 sites of ten such defects in three compositions, r²SCAN's search was repeated with up to twice the starts and other random shakes. Of their 55 forms, 51 kept their energy within 0.05 eV. The other four differed by 0.3 to 0.5 eV (20 to 35% of r²SCAN's mean gap), two each way, so a search can miss a lower form. The two that fell were among the five traps beside F or Cl, so the level (+1/−1) may well be too high, there by 0.15 eV. In cells four times as large, relaxed again in r²SCAN at the lower cutoff and with no new search, 55 formation energies moved by 0.13 eV, and 39 levels by 0.12 (root mean squares; both about 9% of that gap). Those of charged added O, of two holes and of two trapped electrons moved by up to 0.5. At the same structures, 16 r²SCAN levels differed in VASP by 0.04 eV, and 47 formation energies by 0.08 (root mean squares; 3 and 6% of that gap). At 15 sites this defect's formation energy at +1 was higher there, by 0.13 eV (9%) on average, for a reason that we haven't traced. From each method's conduction edge, 27 two-electron levels of added O, and of N, F or Cl in an O's place, lay on average 0.60 eV higher in r²SCAN than in the RPA with G₀W₀'s edge, and 0.42 higher in HSE06 (20 and 14% of G₀W₀'s gap). DD-PBE0's and HISS's differed from the RPA's by 2 and 4% of it (root mean squares). No energy or level of this defect in an amorphous film was compared with a measurement, so those and their trends with composition are unchecked. In crystals, the enthalpies of making ZnCl₂, GaCl₃ and InCl₃ from their metals' oxides and Cl₂, with O₂ given off, were compared with measured ones, at 298 K and with r²SCAN's harmonic modes. HSE06's were 0.06 eV off for each Cl (a root mean square; 25% of these small enthalpies), within our bar of 0.2 eV, r²SCAN's 28%, DD-PBE0's 24% and HISS's 9%. HSE06's changes between metals were off by 12% of the measured changes, within our bar of 50%. None has dispersion, which would lower these open crystals, so errors may cancel there. HSE06's gap of amorphous InGaZnO₄ is 21% under measured ones, and DD-PBE0's and HISS's are 8 to 9% over."], "members": [{"member": "In:Ga:Zn = 5:0:1, cooled at 30 K/ps", "note": "Over 4 of 7 sites, with a standard error of about 0.21. Those that have it needn't be typical. Hops were searched at 7 sites, which lets a form settle lower.", "r²SCAN": -1.4, "HSE06": -1.31, "DD-PBE0": -1.6, "HISS": -2.03, "HSE06, relaxed": -1.33}, {"member": "In:Ga:Zn = 4:1:1, cooled at 10 K/ps", "note": "Over 5 of 7 sites, with a standard error of about 0.28. Those that have it needn't be typical. Hops were searched at 7 sites, which lets a form settle lower.", "r²SCAN": -1.18, "HSE06": -1.05, "DD-PBE0": -1.42, "HISS": -1.73, "HSE06, relaxed": -1.1}, {"member": "In:Ga:Zn = 3:2:1, cooled at 10 K/ps", "note": "Over 7 of 8 sites, with a standard error of about 0.20. Hops were searched at 8 sites, which lets a form settle lower.", "r²SCAN": -2.03, "HSE06": -1.95, "DD-PBE0": -2.38, "HISS": -2.67, "HSE06, relaxed": -1.98}, {"member": "In:Ga:Zn = 2:3:1, cooled at 10 K/ps", "note": "Over 6 of 8 sites, with a standard error of about 0.21. Those that have it needn't be typical. Hops were searched at 8 sites, which lets a form settle lower.", "r²SCAN": -1.94, "HSE06": -1.86, "DD-PBE0": -2.37, "HISS": -2.5, "HSE06, relaxed": -1.9}, {"member": "In:Ga:Zn = 1:4:1, cooled at 10 K/ps", "note": "Over 6 of 8 sites, with a standard error of about 0.28. Those that have it needn't be typical. Hops were searched at 8 sites, which lets a form settle lower.", "r²SCAN": -2.12, "HSE06": -2.05, "DD-PBE0": -2.63, "HISS": -2.73, "HSE06, relaxed": -2.08}, {"member": "In:Ga:Zn = 0:5:1, cooled at 10 K/ps", "note": "Over 6 of 8 sites, with a standard error of about 0.30. Those that have it needn't be typical. Hops were searched at 8 sites, which lets a form settle lower.", "r²SCAN": -1.72, "HSE06": -1.66, "DD-PBE0": -2.29, "HISS": -2.21, "HSE06, relaxed": -1.69}], "agreement": {"margin": 0.42, "all methods": {"on_each_member's_sign": {"agree": 6, "disagree": 0}, "on_each_pair's_order": {"agree": 7, "disagree": 0, "too_close_to_tell": 8}}, "HSE06 against r²SCAN": {"on_each_member's_sign": {"agree": 6, "disagree": 0}, "on_each_pair's_order": {"agree": 7, "disagree": 0, "too_close_to_tell": 8}, "mean_difference": 0.085, "mean_absolute_difference_as_percent_of_the_mean_size": 4.9, "mean_absolute_difference_in_changes_between_members_as_percent_of_their_mean_size": 6.0}, "DD-PBE0 against r²SCAN": {"on_each_member's_sign": {"agree": 6, "disagree": 0}, "on_each_pair's_order": {"agree": 7, "disagree": 0, "too_close_to_tell": 8}, "mean_difference": -0.383, "mean_absolute_difference_as_percent_of_the_mean_size": 22.1, "mean_absolute_difference_in_changes_between_members_as_percent_of_their_mean_size": 40.2}, "HISS against r²SCAN": {"on_each_member's_sign": {"agree": 6, "disagree": 0}, "on_each_pair's_order": {"agree": 7, "disagree": 0, "too_close_to_tell": 8}, "mean_difference": -0.58, "mean_absolute_difference_as_percent_of_the_mean_size": 33.5, "mean_absolute_difference_in_changes_between_members_as_percent_of_their_mean_size": 15.3}, "HSE06, relaxed against r²SCAN": {"on_each_member's_sign": {"agree": 6, "disagree": 0}, "on_each_pair's_order": {"agree": 7, "disagree": 0, "too_close_to_tell": 8}, "mean_difference": 0.0517, "mean_absolute_difference_as_percent_of_the_mean_size": 3.0, "mean_absolute_difference_in_changes_between_members_as_percent_of_their_mean_size": 5.1}}}, {"quantity": "the mean over sites of the Fermi level at which the ion at charge +1 would take two electrons and part into a neutral vacancy and a distant ion, from the conduction edge, in eV", "methods_and_checks": ["Plane-wave PAW DFT in our DFT code, in periodic amorphous cells of about 72 metal atoms that a learned potential quenched and r²SCAN relaxed. r²SCAN found the structures, and the hybrids are single points there. DD-PBE0 has 1/ε∞ of exact exchange, and HISS is a double range-separated hybrid. Each site is an O that was chosen at random, apart from its cell's others. \"HSE06, relaxed\" is no single point, but has each structure converged again in HSE06. At each charge DFT relaxed starting structures about the site. Where a first round of those gave a form of the wanted sort, with an even number of electrons, a learned potential proposed more. The lowest form of that sort was taken, which needn't be the lowest in the cell. Where hops were searched, it then settled, step by step, into any lower minimum that it reaches with its charge kept, either over less than 0.2 eV or, if that minimum is no hop away, by a way no higher than its lowest hop. The film wasn't annealed about it. At +1 it's the ion Cl⁻ at the chosen O's site, or within 2.5 Å of it. At −1, r²SCAN searched for a form that traps two further electrons on metals, of which one lies within 4.2 Å of that site or of the ion. Where there is none, or the level (+1/−1) lies over the conduction edge, it's a shallow donor as far as this search shows, and any such trap is at most metastable. Its starts had the ion at or beside its site, so that form and level are for an ion that has had no time to diffuse away. Parting into a neutral vacancy and a distant ion is often lower, and is estimated apart, where both were calculated. That adds the vacancy's formation energy to that of the added ion that is its cell's lowest in r²SCAN, with no interaction or barrier. Charge 0 wasn't searched, since all three traps of one electron that we tested gave it to the band in a larger cell. A formation energy has the Fermi level at the same method's conduction edge, counts Cl from ½Cl₂ and O from ½O₂ at rest, and has Kumagai and Oba's correction for a charge's images. A level (q/q′) is the Fermi level at which those charges' lowest forms tie. Unless they say otherwise, levels are counted from the same method's conduction edge in the perfect cell, with its atoms at rest, so a positive one is in the band. The valence edge is that cell's highest filled level, and a level under it means that the holes would rather be in the band. Two charges' forms may lie at different places, and what is calculated from both then includes the energy of that move. A site that has no such form, as one that traps nothing, has no value. Two sites that lead to one form count once. The methods share their sites, so they can agree on a difference that is only the sites' scatter. At 30 sites of ten such defects in three compositions, r²SCAN's search was repeated with up to twice the starts and other random shakes. Of their 55 forms, 51 kept their energy within 0.05 eV. The other four differed by 0.3 to 0.5 eV (20 to 35% of r²SCAN's mean gap), two each way, so a search can miss a lower form. The two that fell were among the five traps beside F or Cl, so the level (+1/−1) may well be too high, there by 0.15 eV. In cells four times as large, relaxed again in r²SCAN at the lower cutoff and with no new search, 55 formation energies moved by 0.13 eV, and 39 levels by 0.12 (root mean squares; both about 9% of that gap). Those of charged added O, of two holes and of two trapped electrons moved by up to 0.5. At the same structures, 16 r²SCAN levels differed in VASP by 0.04 eV, and 47 formation energies by 0.08 (root mean squares; 3 and 6% of that gap). At 15 sites this defect's formation energy at +1 was higher there, by 0.13 eV (9%) on average, for a reason that we haven't traced. From each method's conduction edge, 27 two-electron levels of added O, and of N, F or Cl in an O's place, lay on average 0.60 eV higher in r²SCAN than in the RPA with G₀W₀'s edge, and 0.42 higher in HSE06 (20 and 14% of G₀W₀'s gap). DD-PBE0's and HISS's differed from the RPA's by 2 and 4% of it (root mean squares). No energy or level of this defect in an amorphous film was compared with a measurement, so those and their trends with composition are unchecked. In crystals, the enthalpies of making ZnCl₂, GaCl₃ and InCl₃ from their metals' oxides and Cl₂, with O₂ given off, were compared with measured ones, at 298 K and with r²SCAN's harmonic modes. HSE06's were 0.06 eV off for each Cl (a root mean square; 25% of these small enthalpies), within our bar of 0.2 eV, r²SCAN's 28%, DD-PBE0's 24% and HISS's 9%. HSE06's changes between metals were off by 12% of the measured changes, within our bar of 50%. None has dispersion, which would lower these open crystals, so errors may cancel there. HSE06's gap of amorphous InGaZnO₄ is 21% under measured ones, and DD-PBE0's and HISS's are 8 to 9% over."], "members": [{"member": "In:Ga:Zn = 5:0:1, cooled at 30 K/ps", "note": "Over 4 of 7 sites, with a standard error of about 0.26. Those that have it needn't be typical. At 2 of the 4 the vacancy is shallow in r²SCAN. Hops were searched at 7 sites, which lets a form settle lower.", "r²SCAN": 1.36, "HSE06": 1.2, "DD-PBE0": 0.92, "HISS": 0.89, "HSE06, relaxed": 1.15}, {"member": "In:Ga:Zn = 3:2:1, cooled at 10 K/ps", "note": "Over 8 of 8 sites, with a standard error of about 0.11. At 1 of the 8 the vacancy is shallow in r²SCAN. Hops were searched at 8 sites, which lets a form settle lower.", "r²SCAN": 0.87, "HSE06": 0.73, "DD-PBE0": 0.38, "HISS": 0.5, "HSE06, relaxed": 0.67}, {"member": "In:Ga:Zn = 2:3:1, cooled at 10 K/ps", "note": "Over 6 of 8 sites, with a standard error of about 0.18. Those that have it needn't be typical. Hops were searched at 8 sites, which lets a form settle lower.", "r²SCAN": 0.41, "HSE06": 0.23, "DD-PBE0": -0.18, "HISS": -0.07, "HSE06, relaxed": 0.19}, {"member": "In:Ga:Zn = 1:4:1, cooled at 10 K/ps", "note": "Over 6 of 8 sites, with a standard error of about 0.10. Those that have it needn't be typical. At 1 of the 6 the vacancy is shallow in r²SCAN. Hops were searched at 8 sites, which lets a form settle lower.", "r²SCAN": 0.52, "HSE06": 0.3, "DD-PBE0": -0.16, "HISS": -0.03, "HSE06, relaxed": 0.27}, {"member": "In:Ga:Zn = 0:5:1, cooled at 10 K/ps", "note": "Over 7 of 8 sites, with a standard error of about 0.13. Hops were searched at 8 sites, which lets a form settle lower.", "r²SCAN": -0.13, "HSE06": -0.38, "DD-PBE0": -0.93, "HISS": -0.77, "HSE06, relaxed": -0.41}], "agreement": {"margin": 0.37, "all methods": {"on_each_member's_sign": {"agree": 2, "disagree": 0, "too_close_to_tell": 3}, "on_each_pair's_order": {"agree": 8, "disagree": 0, "too_close_to_tell": 2}}, "HSE06 against r²SCAN": {"on_each_member's_sign": {"agree": 2, "disagree": 0, "too_close_to_tell": 3}, "on_each_pair's_order": {"agree": 8, "disagree": 0, "too_close_to_tell": 2}, "mean_difference": -0.19, "mean_absolute_difference_as_percent_of_the_mean_size": 28.9, "mean_absolute_difference_in_changes_between_members_as_percent_of_their_mean_size": 8.1}, "DD-PBE0 against r²SCAN": {"on_each_member's_sign": {"agree": 2, "disagree": 0, "too_close_to_tell": 3}, "on_each_pair's_order": {"agree": 8, "disagree": 0, "too_close_to_tell": 2}, "mean_difference": -0.6, "mean_absolute_difference_as_percent_of_the_mean_size": 91.2, "mean_absolute_difference_in_changes_between_members_as_percent_of_their_mean_size": 26.5}, "HISS against r²SCAN": {"on_each_member's_sign": {"agree": 2, "disagree": 0, "too_close_to_tell": 3}, "on_each_pair's_order": {"agree": 8, "disagree": 0, "too_close_to_tell": 2}, "mean_difference": -0.502, "mean_absolute_difference_as_percent_of_the_mean_size": 76.3, "mean_absolute_difference_in_changes_between_members_as_percent_of_their_mean_size": 18.0}, "HSE06, relaxed against r²SCAN": {"on_each_member's_sign": {"agree": 2, "disagree": 0, "too_close_to_tell": 3}, "on_each_pair's_order": {"agree": 8, "disagree": 0, "too_close_to_tell": 2}, "mean_difference": -0.232, "mean_absolute_difference_as_percent_of_the_mean_size": 35.3, "mean_absolute_difference_in_changes_between_members_as_percent_of_their_mean_size": 5.8}}}, {"quantity": "the mean over sites of the energy of filling the same site's vacancy from ½Cl₂, from charge 0 to +1, with electrons at the conduction edge, in eV", "methods_and_checks": ["Plane-wave PAW DFT in our DFT code, in periodic amorphous cells of about 72 metal atoms that a learned potential quenched and r²SCAN relaxed. r²SCAN found the structures, and the hybrids are single points there. DD-PBE0 has 1/ε∞ of exact exchange, and HISS is a double range-separated hybrid. Each site is an O that was chosen at random, apart from its cell's others. \"HSE06, relaxed\" is no single point, but has each structure converged again in HSE06. At each charge DFT relaxed starting structures about the site. Where a first round of those gave a form of the wanted sort, with an even number of electrons, a learned potential proposed more. The lowest form of that sort was taken, which needn't be the lowest in the cell. Where hops were searched, it then settled, step by step, into any lower minimum that it reaches with its charge kept, either over less than 0.2 eV or, if that minimum is no hop away, by a way no higher than its lowest hop. The film wasn't annealed about it. At +1 it's the ion Cl⁻ at the chosen O's site, or within 2.5 Å of it. At −1, r²SCAN searched for a form that traps two further electrons on metals, of which one lies within 4.2 Å of that site or of the ion. Where there is none, or the level (+1/−1) lies over the conduction edge, it's a shallow donor as far as this search shows, and any such trap is at most metastable. Its starts had the ion at or beside its site, so that form and level are for an ion that has had no time to diffuse away. Parting into a neutral vacancy and a distant ion is often lower, and is estimated apart, where both were calculated. That adds the vacancy's formation energy to that of the added ion that is its cell's lowest in r²SCAN, with no interaction or barrier. Charge 0 wasn't searched, since all three traps of one electron that we tested gave it to the band in a larger cell. A formation energy has the Fermi level at the same method's conduction edge, counts Cl from ½Cl₂ and O from ½O₂ at rest, and has Kumagai and Oba's correction for a charge's images. A level (q/q′) is the Fermi level at which those charges' lowest forms tie. Unless they say otherwise, levels are counted from the same method's conduction edge in the perfect cell, with its atoms at rest, so a positive one is in the band. The valence edge is that cell's highest filled level, and a level under it means that the holes would rather be in the band. Two charges' forms may lie at different places, and what is calculated from both then includes the energy of that move. A site that has no such form, as one that traps nothing, has no value. Two sites that lead to one form count once. The methods share their sites, so they can agree on a difference that is only the sites' scatter. At 30 sites of ten such defects in three compositions, r²SCAN's search was repeated with up to twice the starts and other random shakes. Of their 55 forms, 51 kept their energy within 0.05 eV. The other four differed by 0.3 to 0.5 eV (20 to 35% of r²SCAN's mean gap), two each way, so a search can miss a lower form. The two that fell were among the five traps beside F or Cl, so the level (+1/−1) may well be too high, there by 0.15 eV. In cells four times as large, relaxed again in r²SCAN at the lower cutoff and with no new search, 55 formation energies moved by 0.13 eV, and 39 levels by 0.12 (root mean squares; both about 9% of that gap). Those of charged added O, of two holes and of two trapped electrons moved by up to 0.5. At the same structures, 16 r²SCAN levels differed in VASP by 0.04 eV, and 47 formation energies by 0.08 (root mean squares; 3 and 6% of that gap). At 15 sites this defect's formation energy at +1 was higher there, by 0.13 eV (9%) on average, for a reason that we haven't traced. From each method's conduction edge, 27 two-electron levels of added O, and of N, F or Cl in an O's place, lay on average 0.60 eV higher in r²SCAN than in the RPA with G₀W₀'s edge, and 0.42 higher in HSE06 (20 and 14% of G₀W₀'s gap). DD-PBE0's and HISS's differed from the RPA's by 2 and 4% of it (root mean squares). No energy or level of this defect in an amorphous film was compared with a measurement, so those and their trends with composition are unchecked. In crystals, the enthalpies of making ZnCl₂, GaCl₃ and InCl₃ from their metals' oxides and Cl₂, with O₂ given off, were compared with measured ones, at 298 K and with r²SCAN's harmonic modes. HSE06's were 0.06 eV off for each Cl (a root mean square; 25% of these small enthalpies), within our bar of 0.2 eV, r²SCAN's 28%, DD-PBE0's 24% and HISS's 9%. HSE06's changes between metals were off by 12% of the measured changes, within our bar of 50%. None has dispersion, which would lower these open crystals, so errors may cancel there. HSE06's gap of amorphous InGaZnO₄ is 21% under measured ones, and DD-PBE0's and HISS's are 8 to 9% over."], "members": [{"member": "In:Ga:Zn = 3:2:1, cooled at 10 K/ps", "note": "Over 7 of 8 sites, with a standard error of about 0.25. Hops were searched at 8 sites, which lets a form settle lower.", "r²SCAN": -2.42, "HSE06": -2.02, "DD-PBE0": -1.73, "HISS": -2.14, "HSE06, relaxed": -1.96}, {"member": "In:Ga:Zn = 2:3:1, cooled at 10 K/ps", "note": "Over 6 of 8 sites, with a standard error of about 0.28. Those that have it needn't be typical. Hops were searched at 8 sites, which lets a form settle lower.", "r²SCAN": -1.84, "HSE06": -1.35, "DD-PBE0": -1.02, "HISS": -1.35, "HSE06, relaxed": -1.3}, {"member": "In:Ga:Zn = 1:4:1, cooled at 10 K/ps", "note": "Over 6 of 8 sites, with a standard error of about 0.23. Those that have it needn't be typical. Hops were searched at 8 sites, which lets a form settle lower.", "r²SCAN": -2.04, "HSE06": -1.52, "DD-PBE0": -1.16, "HISS": -1.49, "HSE06, relaxed": -1.49}, {"member": "In:Ga:Zn = 0:5:1, cooled at 10 K/ps", "note": "Over 7 of 8 sites, with a standard error of about 0.25. Hops were searched at 8 sites, which lets a form settle lower.", "r²SCAN": -0.97, "HSE06": -0.38, "DD-PBE0": 0.07, "HISS": -0.17, "HSE06, relaxed": -0.35}], "agreement": {"margin": 0.39, "all methods": {"on_each_member's_sign": {"agree": 3, "disagree": 0, "too_close_to_tell": 1}, "on_each_pair's_order": {"agree": 4, "disagree": 0, "too_close_to_tell": 2}}, "HSE06 against r²SCAN": {"on_each_member's_sign": {"agree": 3, "disagree": 0, "too_close_to_tell": 1}, "on_each_pair's_order": {"agree": 4, "disagree": 0, "too_close_to_tell": 2}, "mean_difference": 0.5, "mean_absolute_difference_as_percent_of_the_mean_size": 27.5, "mean_absolute_difference_in_changes_between_members_as_percent_of_their_mean_size": 13.2}, "DD-PBE0 against r²SCAN": {"on_each_member's_sign": {"agree": 3, "disagree": 0, "too_close_to_tell": 1}, "on_each_pair's_order": {"agree": 4, "disagree": 0, "too_close_to_tell": 2}, "mean_difference": 0.858, "mean_absolute_difference_as_percent_of_the_mean_size": 47.2, "mean_absolute_difference_in_changes_between_members_as_percent_of_their_mean_size": 24.4}, "HISS against r²SCAN": {"on_each_member's_sign": {"agree": 3, "disagree": 0, "too_close_to_tell": 1}, "on_each_pair's_order": {"agree": 4, "disagree": 0, "too_close_to_tell": 2}, "mean_difference": 0.53, "mean_absolute_difference_as_percent_of_the_mean_size": 29.2, "mean_absolute_difference_in_changes_between_members_as_percent_of_their_mean_size": 35.6}, "HSE06, relaxed against r²SCAN": {"on_each_member's_sign": {"agree": 3, "disagree": 0, "too_close_to_tell": 1}, "on_each_pair's_order": {"agree": 4, "disagree": 0, "too_close_to_tell": 2}, "mean_difference": 0.542, "mean_absolute_difference_as_percent_of_the_mean_size": 29.8, "mean_absolute_difference_in_changes_between_members_as_percent_of_their_mean_size": 10.8}}}]}